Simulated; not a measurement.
{"formula": "CsSbH2Cl8", "space_group": "P-1", "property": "point defect", "of": {"defect": "W on Sb's site"}, "method": {"name": "HSE06 supercell at one k-point, with the atoms held where r²SCAN+rVV10 left them after a search in PBEsol, and corrected for its size", "program": "VASP 6.6.1, with our DFT code for the band gap and the permittivities, and pydefect 0.10.1 for the correction"}, "notes": ["Charges from +1 to −3 were calculated, in a supercell of 48 atoms whose images lie 10.8 Å apart. There, at one mean-value k-point, away from Γ, VASP relaxed 19 defect structures with PBEsol, and then, with r²SCAN+rVV10, the best at each charge that the defect held. A relaxation stops, often at its first step in the second functional, once it is predicted to gain under 4 meV more in the first or 8 meV in the second, and that gain is counted. One that runs out of steps may have up to 50 meV left. The size correction (after Kumagai and Oba) uses a static permittivity of 4.1 to 5.5 by axis.", "The remaining notes are on the crystal's structure and ground state.", "The gap of a halide in r²SCAN+rVV10 is typically 25 to 35% too narrow, by our tests."], "caution": "Some of these results are doubtful; see the notes after them.", "structure": {"cell": {"a": 6.291, "b": 6.366, "c": 8.009, "alpha": 75.46, "beta": 82.4, "gamma": 81.78}, "sites": [["Cs", "1a", 0, 0, 0], ["Sb", "1g", 0, 0.5, 0.5], ["H", "2i", 0.3918, 0.1917, 0.2722], ["Cl", "2i", 0.1089, 0.5453, 0.7629], ["Cl", "2i", 0.2154, 0.1492, 0.5417], ["Cl", "2i", 0.3016, 0.6706, 0.3413], ["Cl", "2i", 0.4527, 0.2182, 0.1073]], "relaxed_in": "r²SCAN+rVV10", "starting_structure": "a calculated one from the Alexandria database"}, "values": {"stable_charges": null, "transition_levels": null}, "ground_state": {"method": "r²SCAN+rVV10", "program": "our DFT code", "energy_above_hull_meV_per_atom": 10, "magnetic_order": "none"}, "notes_on_the_results": {"notes": ["VASP then ran HSE06 on five of the defect's structures and on the perfect cell, with the atoms held. Those are the states that were stable in r²SCAN or might become so, with any other spin that lay lowest in PBEsol but that neither of the two could hold, and the hybrid hasn't tested any other charge. The valence-band top is the perfect cell's highest level, moved by r²SCAN's step from its k-point to the true top, and the gap of 3.4 eV is HSE06's by our DFT code. These values leave out spin–orbit coupling, which hardly changes the ground state's gap.", "Its levels in HSE06 aren't settled, since not every run finished soundly.", "Counting from the valence-band top, the study from r²SCAN+rVV10's energies, in the same gap, has (+1/0) at 1.81 eV; (0/−2) at 3.29 eV. Not all of that study's levels are settled.", "These further numbers aren't settled. By HSE06's own states, at +1, 0, −1 and −2, (+1/0) lies 1.60 eV above the valence-band top."], "on_the_method": {"known_error": "Twenty donors' levels were 0.13 eV from measured ones on average, but the eight deeper than 0.1 eV were 0.3 off and the worst 1.2."}}, "run_times": {"this_property": ["Our DFT code, r²SCAN single point (12 atoms, 45 k-points): 7 s on 4 vCPUs (AMD EPYC).", "Our DFT code, r²SCAN single point (12 atoms, 144 k-points): 7 s on 16 vCPUs (AMD EPYC).", "Our DFT code, r²SCAN single point with band energies, 2 runs (12 atoms, 45 k-points): 6 s (bands at 145 k-points) and 8 s (bands at 67 k-points) on 16 vCPUs.", "Our DFT code, r²SCAN single point with band energies, 2 runs (12 atoms): 24 s (45 k-points, bands at 30 k-points) and 31 s (75 k-points, bands at 4 k-points) on 4 vCPUs (Intel Xeon).", "Our DFT code, HSE06 single point with band energies (12 atoms, 45 k-points, bands at 6 k-points): 2.8 min on 16 vCPUs (Intel Xeon).", "Our DFT code, r²SCAN DFPT Γ-point phonons, permittivity and Born charges with their ground state (12 atoms, 60 k-points, further k-points of its own for the field's response): 40 s on 16 vCPUs (AMD EPYC).", "pydefect, finite-size charge corrections, 25 runs: 2 to 3 s each on 4 vCPUs (AMD EPYC), summing to 68 s.", "Its runs, timed or not, include those on the perfect crystal, and the semilocal search for the defect's structures."]}}